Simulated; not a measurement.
{"formula": "Ba2HfTiO6", "space_group": "P4mm", "property": "Seebeck coefficient against doping and temperature", "of": {"carriers": "electrons"}, "method": {"name": "Boltzmann equation at a constant relaxation time, on r²SCAN's bands with spin–orbit coupling", "program": "The DFT code and BoltzTraP2 26.3.1", "known_error": "In our only tests with gaps over 1 eV in r²SCAN, on three oxides and TiCoSb, whose gaps reach 2.2 eV, it fell short of all 14 measured coefficients, typically by a third."}, "notes": ["BoltzTraP2 interpolated the bands from 125 k-points that symmetry leaves distinct, and misses further points near the edges by about 1 meV.", "Each mass is that of one parabolic band with as many electrons and the same conductivity or Seebeck coefficient.", "The values without an axis are for grains of all orientations side by side.", "While one sign of carrier conducts, the coefficient depends on how the relaxation time changes with energy, and not on its length. The second set of values has scattering in proportion to the density of states, which in doped crystals missed measurements by more, nearly always falling short, and sometimes had the wrong sign.", "Doping only moves the Fermi level in the static crystal's bands, which is crude at 10²¹ per cm³. Phonon drag and polarons are left out, and whether the crystal can be so doped or so heated isn't calculated.", "The remaining notes are on the crystal's structure and ground state.", "The gap in r²SCAN is typically 20 to 30% too narrow, by our tests."], "caution": "Some of these results are doubtful; see the notes after them.", "values": {"net_doping_per_cm3": [1e+18, 1e+19, 1e+20, 1e+21], "seebeck_coefficient_microvolt_per_K": {"300 K": [-507, -312, -137, -38], "600 K": [-607, -410, -221, -84], "900 K": [-672, -474, -281, -126]}, "seebeck_coefficient_with_scattering_by_density_of_states_microvolt_per_K": {"300 K": [-450, -256, -91, -14], "600 K": [-542, -345, -159, -25], "900 K": [-597, -399, -207, -47]}, "seebeck_coefficient_by_axis_microvolt_per_K": {"a": {"300 K": [-508, -312, -138, -37], "600 K": [-607, -410, -221, -77], "900 K": [-667, -469, -276, -112]}, "c": {"300 K": [-497, -301, -123, -75], "600 K": [-605, -408, -227, -214], "900 K": [-760, -563, -382, -271]}}, "conductivity_over_relaxation_time_1e18_per_ohm_m_s": {"300 K": [0.037, 0.37, 3.5, 28], "600 K": [0.034, 0.34, 3.3, 27], "900 K": [0.03, 0.3, 3.0, 25]}, "conductivity_over_relaxation_time_by_axis_1e18_per_ohm_m_s": {"a": {"300 K": [0.052, 0.52, 5.1, 41], "600 K": [0.049, 0.48, 4.7, 38], "900 K": [0.043, 0.43, 4.2, 34]}, "c": {"300 K": [0.0052, 0.052, 0.47, 2.3], "600 K": [0.0043, 0.043, 0.4, 4.0], "900 K": [0.0047, 0.047, 0.47, 6.2]}}, "fermi_level_above_the_conduction_band_bottom_eV": {"300 K": [-0.09, -0.02, 0.06, 0.27], "600 K": [-0.23, -0.11, 0.02, 0.25], "900 K": [-0.41, -0.23, -0.04, 0.22]}, "conductivity_mass_in_electron_masses": {"300 K": [0.77, 0.77, 0.8, 1.0], "600 K": [0.83, 0.84, 0.86, 1.1], "900 K": [0.93, 0.93, 0.95, 1.1]}, "seebeck_mass_in_electron_masses": {"300 K": [1.1, 1.1, 1.2, 1.3], "600 K": [1.2, 1.2, 1.2, 1.5], "900 K": [1.3, 1.3, 1.4, 1.6]}, "highest_power_factor_over_relaxation_time_1e10_W_per_m_K2_s": {"300 K": 6.7, "600 K": 20, "900 K": 39}, "doping_at_that_power_factor_per_cm3": {"300 K": 1e+20, "600 K": 4e+20, "900 K": 1e+21}, "seebeck_coefficient_at_that_power_factor_microvolt_per_K": {"300 K": -117, "600 K": -126, "900 K": -126}, "gap_of_these_bands_eV": 2.94}, "structure": {"cell": {"a": 5.75, "c": 4.173}, "sites": [["Ba", "2c", 0.5, 0, 0], ["Hf", "1a", 0, 0, 0.4912], ["Ti", "1b", 0.5, 0.5, 0.529], ["O", "1a", 0, 0, 0.9874], ["O", "1b", 0.5, 0.5, 0.9613], ["O", "4d", 0.257, 0.257, 0.4826]], "relaxed_in": "r²SCAN", "starting_structure": "a calculated one, made by putting other elements into a structure from the Materials Project or the Crystallography Open Database and relaxing it with the learned potential PET-OMat"}, "ground_state": {"method": "r²SCAN", "program": "dft", "energy_above_hull_meV_per_atom": 2, "magnetic_order": "none"}, "notes_on_the_results": {"notes": ["The bands have a gap of 2.94 eV, against a gap of 2.94 eV without spin–orbit coupling.", "Within 0.3 eV of their bottom, the conduction bands have minima at Γ (one valley).", "The highest power factor is sought among the dopings of 10¹⁷ to 10²¹ per cm³ that give the coefficient the carriers' own sign, and leave the Fermi level within 0.5 eV of the gap. At 900 K it is still rising at one of those limits."]}, "run_times": {"this_property": ["r²SCAN+SOC single point with band energies, 3 runs (10 atoms, 72 k-points): from 12 s (bands at 34 k-points) to 15 s (bands at 42 k-points) on 16 vCPUs (AMD EPYC), summing to 41 s.", "BoltzTraP2, band interpolation and Boltzmann transport (10 atoms, 20 bands, 125 irreducible k-points): 8 s on 4 vCPUs (AMD EPYC).", "BoltzTraP2, band interpolation and search for valleys (10 atoms, 20 bands, 125 irreducible k-points): 4 s on 4 vCPUs (AMD EPYC).", "Together these used 12 vCPU-minutes."]}}